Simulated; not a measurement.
{"formula": "Ca6Ge2NF", "space_group": "Fm-3m", "property": "Seebeck coefficient against doping and temperature", "of": {"carriers": "electrons"}, "method": {"name": "Boltzmann equation at a constant relaxation time, on r²SCAN's bands with spin–orbit coupling", "program": "The DFT code and BoltzTraP2 26.3.1", "known_error": "In our tests on 18 doped crystals with gaps under 1 eV in r²SCAN, it missed 76 measured coefficients by 24 μV/K in the median, and nine in ten by under 100."}, "notes": ["BoltzTraP2 interpolated the bands from 80 k-points that symmetry leaves distinct, and misses further points near the edges by about 3 meV.", "Each mass is that of one parabolic band with as many electrons and the same conductivity or Seebeck coefficient. Those are of the electrons alone, and count the undoped crystal's own among them.", "While one sign of carrier conducts, the coefficient depends on how the relaxation time changes with energy, and not on its length. The second set of values has scattering in proportion to the density of states, which in doped crystals missed measurements by more, nearly always falling short, and sometimes had the wrong sign.", "The highest power factor is sought among the dopings of 10¹⁷ to 10²¹ per cm³ that give the coefficient the carriers' own sign, and leave the Fermi level within 0.5 eV of the gap.", "Doping only moves the Fermi level in the static crystal's bands, which is crude at 10²¹ per cm³. Phonon drag and polarons are left out, and whether the crystal can be so doped or so heated isn't calculated."], "caution": "Some of these results are doubtful; see the notes after them.", "structure": {"cell": {"a": 9.545}, "sites": [["Ca", "24e", 0.2424, 0, 0], ["Ge", "8c", 0.25, 0.25, 0.25], ["N", "4a", 0, 0, 0], ["F", "4b", 0.5, 0.5, 0.5]], "relaxed_in": "r²SCAN", "starting_structure": "a calculated one from the Alexandria database"}, "values": {"net_doping_per_cm3": [1e+18, 1e+19, 1e+20, 1e+21], "seebeck_coefficient_microvolt_per_K": {"300 K": [-354, -173, -60, null], "600 K": [-335, -269, -116, -40], "900 K": [-24, -255, -163, -64]}, "seebeck_coefficient_with_scattering_by_density_of_states_microvolt_per_K": {"300 K": [-286, -111, -16, null], "600 K": [-267, -193, -48, 2], "900 K": [-30, -186, -84, 0]}, "conductivity_over_relaxation_time_1e18_per_ohm_m_s": {"300 K": [0.17, 1.6, 10, null], "600 K": [0.16, 1.2, 9.4, 48], "900 K": [0.67, 1.2, 8.4, 47]}, "undoped_seebeck_coefficient_microvolt_per_K": {"300 K": -15, "600 K": 17, "900 K": 32}, "undoped_seebeck_coefficient_with_scattering_by_density_of_states_microvolt_per_K": {"300 K": 64, "600 K": 25, "900 K": 10}, "undoped_conductivity_over_relaxation_time_1e18_per_ohm_m_s": {"300 K": 0.00078, "600 K": 0.1, "900 K": 0.67}, "undoped_carriers_of_each_sign_per_cm3": {"300 K": 2200000000000000.0, "600 K": 3.8e+17, "900 K": 3.1e+18}, "fermi_level_above_the_conduction_band_bottom_eV": {"300 K": [-0.04, 0.03, 0.17, null], "600 K": [-0.15, -0.03, 0.14, 0.5], "900 K": [-0.19, -0.1, 0.11, 0.48]}, "conductivity_mass_in_electron_masses": {"300 K": [0.16, 0.18, 0.27, null], "600 K": [0.22, 0.23, 0.3, 0.59], "900 K": [0.28, 0.28, 0.34, 0.6]}, "seebeck_mass_in_electron_masses": {"300 K": [0.34, 0.35, 0.44, null], "600 K": [0.39, 0.4, 0.47, 0.67], "900 K": [0.45, 0.45, 0.5, 0.73]}, "highest_power_factor_over_relaxation_time_1e10_W_per_m_K2_s": {"300 K": 4.8, "600 K": 13, "900 K": 23}, "doping_at_that_power_factor_per_cm3": {"300 K": 2e+19, "600 K": 7e+19, "900 K": 2e+20}, "seebeck_coefficient_at_that_power_factor_microvolt_per_K": {"300 K": -141, "600 K": -137, "900 K": -136}, "gap_of_these_bands_eV": 0.4}, "ground_state": {"method": "r²SCAN", "program": "dft", "energy_above_hull_meV_per_atom": 0, "magnetic_order": "none"}, "notes_on_the_results": {"notes": ["The undoped crystal's own electrons and holes change the coefficient by 10 μV/K or more up to 10¹⁸ per cm³ at 600 K and up to 10¹⁹ at 900 K, and the second set's often at heavier doping and lower temperature too. Those values hang on the gap, and on giving electrons and holes the same relaxation time. r²SCAN usually makes a gap too narrow. HSE06 gives these bands a gap of 0.66 eV.", "The bands have a gap of 0.40 eV, against a gap of 0.44 eV without spin–orbit coupling.", "Within 0.3 eV of their bottom, the conduction bands have minima at Γ (one valley, shared by 2 bands).", "The undoped values hang on the gap, and the coefficient above all on the assumption that electrons and holes have the same relaxation time. At 300 K the two sets disagree even in its sign, so the bands alone don't settle it. At 300 K they hold only for a perfect crystal, since a real one's defects can outnumber so few carriers.", "A null Seebeck coefficient at one doping is where the Fermi level would lie over 0.5 eV beyond the gap, which wasn't calculated.", "The remaining notes are on the crystal's structure and ground state.", "In r²SCAN, a gap as narrow as this crystal's is often half the real one, or less."]}, "run_times": {"this_property": ["r²SCAN+SOC single point with band energies, 4 runs (10 atoms, 5×5×5 k-mesh): from 10 s (bands at 16 k-points) to 16 s (bands at 38 k-points) on 16 vCPUs (AMD EPYC), summing to 48 s.", "BoltzTraP2, band interpolation and Boltzmann transport (10 atoms, 8 bands, 80 irreducible k-points): 6 s on 4 vCPUs (Intel Xeon).", "BoltzTraP2, band interpolation and search for valleys (10 atoms, 8 bands, 80 irreducible k-points): 8 s on 4 vCPUs (Intel Xeon).", "Together these used 14 vCPU-minutes."]}}